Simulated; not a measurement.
{"formula": "LuCoO2", "space_group": "R-3m", "property": "band gap", "method": {"name": "HSE06, without phonons or spin–orbit coupling", "program": "dft", "known_error": "In our tests on 44 magnetic insulators of 3d metals, HSE06 missed the measured gap, mostly an edge of absorption, by 0.7 eV on average, and was usually too wide."}, "notes": ["Whether the gap is direct is judged in the zone of the magnetic cell, which is twice as large as the crystal's primitive cell and folds its bands.", "The remaining notes are on the crystal's structure and ground state.", "r²SCAN+U can choose the wrong magnetic order, or give one to a crystal that really has none."], "caution": "The crystal's structure or ground state is in some doubt; see the notes after the results.", "structure": {"cell": {"a": 3.444, "c": 17.181}, "sites": [["Lu", "3a", 0, 0, 0], ["Co", "3b", 0, 0, 0.5], ["O", "6c", 0, 0, 0.3924]], "relaxed_in": "r²SCAN+U (U = 2.3 eV on Co)", "starting_structure": "a calculated one from the Alexandria database"}, "values": {"band_gap_eV": 1.96, "gap_type": "direct", "least_direct_gap_eV": 1.96, "sizes_of_the_largest_moments_within_atomic_spheres_μB": {"Co": 1.92}}, "ground_state": {"method": "r²SCAN+U", "program": "dft", "energy_above_hull_meV_per_atom": 227, "band_gap_eV": 1.81, "magnetic_order": "antiferromagnetic"}, "notes_on_the_results": {"notes": ["The remaining notes are on the crystal's structure and ground state.", "The lowest calculated mixture of competing phases rests on the fitted energy of Co, with which that metal's compounds are usually off by 0.1 eV for each of its atoms, and seldom by over 0.3. Alloys and other metal-rich compounds of Co are left out in r²SCAN+U, and one of them might lower the mixture."]}, "run_times": {"this_property": ["HSE06 single point with band energies, 2 runs (8 atoms, 72 k-points, bands at 1 k-point, spin-polarised): 13 to 14 s each on 16 vCPUs (AMD EPYC).", "PBEsol+U single point, 2 runs (8 atoms, 30 k-points, spin-polarised): 5 to 6 s each on 4 vCPUs (Intel Xeon).", "PBEsol+U search for the lowest filling of the orbitals (8 atoms, 30 k-points, spin-polarised, light settings): 22 s on 4 vCPUs (Intel Xeon).", "Together these used 9.4 vCPU-minutes."]}}